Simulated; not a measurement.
{"formula": "MnFeGe", "space_group": "P-3m1", "property": "surface energy and work function", "of": {"face": "(1 0 -1 0)", "termination": "FeGe, with 2 Mn at 1.19 Å beneath it as cut"}, "method": {"name": "r²SCAN on a slab", "program": "dft", "known_error": "In our r²SCAN tests on four faces of Fe and Ni, work functions were 0.25 to 1.0 eV too low, and Fe's mean surface energy matched measurement; other magnets' are untested."}, "notes": ["The slab was started in the crystal's magnetic order, and no other was tried at the face.", "The surface stress is rough: in our test on one face of a metal, it went from 0.8 to 1.9 N/m with the mesh and the thickness.", "The moments are sizes, for each element's outermost atoms, however deep those lie. Each is within a sphere whose radius is about 0.4 of its atom's shortest bond, so a change in that bond at the face changes the value by that alone.", "The slab is bare and stoichiometric. A learned potential (PET-OMat) chose its cut and starting positions, from which r²SCAN relaxed it. A reconstruction may have been missed, and no other thickness was tried.", "The remaining notes are on the crystal's structure and ground state.", "r²SCAN puts the magnetic metals Cr, Fe and Co too low in energy beside many of their compounds, so one that has been made can seem unstable, most of all where that element is among its competing phases.", "r²SCAN can give a metal moments that are too large, or that the real one lacks, and can choose the wrong order.", "r²SCAN's large moments on Mn made several metals' volumes over 5% too large in our tests."], "caution": "The crystal's structure or ground state is in some doubt; see the notes after the results.", "values": {"surface_energy_J_per_m2": 1.59, "work_function_eV": 4.56, "tensile_surface_stress_averaged_over_directions_N_per_m": 2.6, "outer_atoms_move_out_from_slab_middle_A": {"Fe": -0.01, "Ge": 0.06}, "moment_within_spheres_of_topmost_atoms_μB": {"Fe": 2.77, "Mn": {"least": 3.37, "greatest": 3.93}}, "their_moment_within_spheres_in_the_crystal_μB": {"Fe": 1.99, "Mn": {"least": 3.21, "greatest": 3.74}}}, "structure": {"cell": {"a": 4.133, "c": 5.323}, "sites": [["Mn", "1a", 0, 0, 0], ["Mn", "1b", 0, 0, 0.5], ["Fe", "2d", "1/3", "2/3", 0.2015], ["Ge", "2d", "1/3", "2/3", 0.7387]], "relaxed_in": "r²SCAN", "starting_structure": "a calculated one from the Open Quantum Materials Database", "slab": {"atoms": 18, "thickness_A": 10.7, "surface_cell": {"a": 4.13, "b": 5.32, "gamma": 90.0}}}, "ground_state": {"method": "r²SCAN", "program": "dft", "energy_above_hull_meV_per_atom": 97, "magnetic_order": "ferrimagnetic"}, "notes_on_the_results": {"notes": ["The cut breaks 18.2 Fe–Ge (2.41 Å), 18.2 Mn–Fe (2.62 to 2.87 Å) and 18.2 Mn–Ge (2.70 to 2.76 Å) bonds per nm², for the two new faces together.", "Another cut of this face gives 1.58 J/m².", "The remaining notes are on the crystal's structure and ground state.", "The crystal's relaxation began in space group P6_3/mmc with 6 atoms in the primitive cell, and didn't keep that symmetry.", "The crystal lies 97 meV per atom above another structure of this formula, one built by analogy with a form of MnNiGe, in space group Pnma.", "Against the structure on which the magnetic orders were first compared, the lowest one's relaxation strains the crystal by up to 1.3% and shifts atoms by up to 0.26 Å."]}, "run_times": {"this_property": ["The learned potential PET-OMat, first guess at the structure, which DFT may not use (6 atoms): 11 s on 4 vCPUs (Intel Xeon).", "The learned potential PET-OMat, screening and relaxations of candidate slabs, 3 runs (at most 96 atoms): from 28 s (1 face) to 3.7 min (12 faces) on 16 vCPUs, summing to 5.0 min.", "r²SCAN relaxation in a fixed cell, 6 runs (spin-polarised, cell with vacuum): from 2.6 min (18 atoms, 63 k-points, 5 steps) to 2.0 h (48 atoms, 30 k-points, 18 steps) on 16 vCPUs, summing to 3.3 h.", "r²SCAN single point, 11 runs (spin-polarised): from 18 s (6 atoms, 2,548 k-points) to 9.4 min (36 atoms, 77 k-points, cell with vacuum) on 16 vCPUs, summing to 39 min.", "r²SCAN single point (48 atoms, 63 k-points, spin-polarised, cell with vacuum): 11 min on 32 vCPUs (Intel Xeon).", "Together these used 71 vCPU-hours.", "These runs were for 6 cuts of its faces together."]}}